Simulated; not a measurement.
{"formula": "Yb2OS2", "space_group": "P2_1/c", "property": "orbital make-up of the electronic states", "method": {"name": "r²SCAN, with Löwdin's projections of the states", "program": "our DFT code", "known_error": "In our tests on 61 crystals, our DFT code and VASP agreed within 0.05 eV on a centre and 1 point on a share nine times in ten, but another choice of orbitals often changes a share by 10 to 60% of itself, and typically moves a centre by 0.1 eV, or by 0.3 for an early metal's d and 0.7 for a metal's p."}, "notes": ["Our DFT code projects the states on free atoms' orbitals, made orthogonal by Löwdin's method, and our own script averages over energy, so counts and shares are approximate.", "A shell's centre is the mean energy of the middle 80% of its filled states, over all its element's atoms, and its marks are the means around their 10% and 90% points. Its count includes its share of the bonds, so a formally empty shell has one too.", "What a shell has below the lowest energy that is counted, as in the 2s bands of N, O and F, is left out, so its count can be short.", "Energies are from the Fermi level, and states are counted down to −12 eV. A shell may have gaps between its marks, so its centre is a mean and needn't be a level. Weight in a distant band can pull a mark far out, and the centre too.", "Densities of states are of both spins, and are converged to about 5%, except beside narrow peaks and in dips. Those at the Fermi level are averaged over about 0.1 eV, so beside a steep edge they take in its tail.", "The rest of the states lies in shells that aren't named, such as most elements' outer s, or in no orbital, as between the atoms. Most metals' empty p shells aren't projected on, so their neighbours' counts and shares take in part of that weight.", "The d shell of Yb is wide enough to take in part of the neighbours' states, so its weight in the filled states and at the Fermi level can be too high.", "These states are calculated without spin–orbit coupling, which would split Yb 4f.", "The remaining notes are on the crystal's structure and ground state.", "r²SCAN binds trivalent Yb too weakly, by about 0.6 eV for each Yb atom beyond its usual error, and divalent YbCl₂ by 0.4, in our tests against measurement. It also puts Yb's filled 4f levels too high, which narrows the gap of a compound of divalent Yb or closes it.", "r²SCAN can give a metal moments that are too large, or that the real one lacks, and can choose the wrong order."], "caution": "Some of these results are doubtful; see the notes after them.", "values": {"filled_shells": {"Yb 5d": {"electrons_per_atom": 1.6, "centre_eV": -3.89, "lower_mark_eV": -11.6, "upper_mark_eV": -1.1}, "Yb 4f": {"electrons_per_atom": 13.2, "centre_eV": -1.77, "lower_mark_eV": -2.7, "upper_mark_eV": -0.9}, "O 2p": {"electrons_per_atom": 4.9, "centre_eV": -3.28, "lower_mark_eV": -4.4, "upper_mark_eV": -1.3}, "S 3p": {"electrons_per_atom": 4.6, "centre_eV": -1.96, "lower_mark_eV": -3.7, "upper_mark_eV": -0.6}}, "states_at_the_fermi_level_per_eV_per_atom": 0.37, "mean_states_per_eV_per_atom_in_ranges_from_the_fermi_level": {"−1.5 to 0 eV": 1.65, "−0.3 to 0 eV": 0.28, "0 to 0.3 eV": 1.16, "0 to 1.5 eV": 0.26}, "shares_at_the_fermi_level_percent": {"Yb 4f": 86, "S 3p": 9, "O 2p": 2, "Yb 5d": 2, "the rest": 1}, "states_at_the_fermi_level_per_eV_per_atom_of_its_element": {"Yb 5d": 0.016, "Yb 4f": 0.79, "O 2p": 0.039, "S 3p": 0.085}}, "structure": {"cell": {"a": 8.224, "b": 6.862, "c": 6.682, "beta": 99.2}, "sites": [["Yb", "4e", 0.0701, 0.1431, 0.3169], ["Yb", "4e", 0.3561, 0.5533, 0.2527], ["O", "4e", 0.1164, 0.0887, 0.6476], ["S", "4e", 0.1787, 0.6332, 0.5757], ["S", "4e", 0.4269, 0.2256, 0.4708]], "relaxed_in": "r²SCAN", "starting_structure": "a calculated one from the Materials Project"}, "ground_state": {"method": "r²SCAN", "program": "our DFT code", "energy_above_hull_meV_per_atom": 55, "magnetic_order": "ferromagnetic", "kind_of_order_is_decided_in_this_method": false}, "notes_on_the_results": {"notes": ["Averaged over about 0.1 eV, the curve that gives the ranges' means has 0.798 at its own Fermi level, so the figures at the Fermi level depend much on how the states are smeared and sampled.", "Within 1.5 eV of the Fermi level the density of states, per eV and atom and averaged over about 0.1 eV, is highest (4.05) at −1.00 eV. It stays above half of that from −1.23 to −0.83 eV. Within 1.5 eV of the Fermi level it is lowest (0.000) at the upper end of that range.", "The remaining notes are on the crystal's structure and ground state.", "The crystal's relaxation moved far from the starting structure.", "The magnetic order is undecided, since the lowest states are too close to rank with confidence.", "With an open 4f shell on Yb, the crystal may really have a gap: in our tests r²SCAN left none in NaYbS₂, to which HSE06 gave 2.2 eV."]}, "run_times": {"this_property": ["Our DFT code, r²SCAN single point with density of states (20 atoms, 150 k-points, 800-point k-mesh for the density of states, spin-polarised): 6.8 min on 16 vCPUs (AMD EPYC)."]}}